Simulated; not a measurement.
{"step": "Rh(C2H4)2(acac)* → Rh(C2H4)2* + acac*", "abbreviations": {"acac": "acetylacetonate, C5H7O2"}, "face": "Rh(100)", "about": "Part of a network of reactions for the thermal atomic layer deposition of Rh on itself. The slab was cut from the crystal at rev-vdW-DF2's lattice (a = 3.811 Å), and is 7.6 Å thick, with its lowest 60% of atoms held. In rev-vdW-DF2 its surface energy is 14% above that of the lowest face that was tried, (111). In rev-vdW-DF2's tests of this slab with Cl, CO and an adatom, a finer k-mesh than the energies' moved an energy of adsorption by up to 0.01 eV (0.6%), a wider cell (where the site was the same) by 0.007 eV (0.4%), and more held layers by 0.02 eV (1.1%), where the percentages are of those energies' mean size.", "method": "Plane-wave PAW DFT in our DFT code. rev-vdW-DF2 made the structures and vibrations, from starts that learned potentials proposed, and r²SCAN+rVV10, optB88-vdW and RPBE are single points on those structures. optB88-vdW is close kin to rev-vdW-DF2, so their agreement shows little, and RPBE has no dispersion, so it binds large fragments too weakly. A star marks what is adsorbed. Each fragment is alone in its cell on a clean face, where a film that grows is crowded and rough. Energies are electronic, with no zero-point energy unless they say so. The slab is Rh125, with its lowest 75 atoms held, in a cell of 1.82 nm² by 25 Å, with a dipole correction. Its k-mesh is 2×2 shifted for structures and 3×3 shifted for energies, which are extrapolated from a Gaussian smearing of 0.2 eV. Each energy had a search for lower electronic states. rev-vdW-DF2's also tested for a magnet, and the other methods have spin only where it found one. Wavenumbers are with the slab held still, so by the reduced mass the stretch of a bond to one of its atoms is too low, by up to about half where that atom is much the lighter. Reactants and products are each at their lowest found, and apart, from runs that aren't among those timed here. For a metal complex that any cycle doses, a whole silane, H2, O2, O3 and N2O, that is only among the forms in which it lands from the gas. Free molecules and solids were relaxed in rev-vdW-DF2 too, in cells and meshes of their own, and each method has one cutoff for them and the slab. Atoms count as bonded within 1.22 times the sum of their covalent radii plus 0.1 Å, and hollows of different stacking aren't told apart.", "search": "The learned potential PET-MAD began 32 scans, and refined the lowest. Another learned potential climbed from 32 copies of the lowest tops. DFT tried 2 of the lowest paths, and a lower one may exist. Moves between sites and conformers are taken to be faster than the step. One calculator jumped between all these structures, which is the likely cause of any warning on its trajectory's energy.", "known_errors": ["Against 15 barriers of small molecules on Ru, Rh, Ir and NiAl, derived from measurements (three are those of functionals that match molecular beams, one of them RPBE), the mean absolute error was 0.41 eV (46% of the mean size) in rev-vdW-DF2, 0.50 (55%) in r²SCAN+rVV10, 0.35 (39%) in optB88-vdW and 0.16 (18%) in RPBE. On average rev-vdW-DF2 put the 7 from the gas 0.56 eV (77%) too low, the 5 splittings on the surface 0.29 eV (31%) too low and the 3 recombinations 0.28 eV (22%) too high. In rev-vdW-DF2, 29 differences between them of over 0.2 eV (0.87 on average) were 58% off, and 86% had the right sign. So rev-vdW-DF2 missed our pass mark (0.2 eV and 25%, with differences under 50% off and 85% right in sign). RPBE met it. Trends between faces are barely tested. No measured case had a halogen, a precursor or a large ligand, or was on Mo or a silicide.", "In all 26 whole reactions that were checked against tabulated enthalpies (of metal halides, carbonyls and RuO₄), all four methods put the way from the gaseous precursor to the film too far uphill, by a mean 1.6 to 1.9 eV a molecule (47% to 57% of the mean size). Their spread doesn't show this error, and how it's shared among the steps is unknown.", "A random 162 steps were searched again on PET-MAD alone, about three times as hard and from another seed. In rev-vdW-DF2 its top was over 0.1 eV lower (about 14% of a typical barrier) in 24, and that much higher in 11. Only 10 of the lower ones were converged saddles that lead to the products, and those were at most 0.5 eV lower.", "As a test of the program alone, VASP made r²SCAN+rVV10 single points on the same structures for 1099 steps of smaller fragments without spin. Its barriers differed from our DFT code's by a mean 0.004 eV (0.6% of their mean size), and by at most 0.03."], "outcome": "The top is a saddle that was converged on DFT's forces, with a negative curvature along its mode. DFT relaxations from its two sides gave the structures before and after it. Those could stop at 0.05 eV/Å, so either may be a shelf and no true minimum. It's the highest point of a path of several stages, not all of which DFT followed.", "top_above_the_reactants_eV": {"r²SCAN+rVV10": 0.91, "optB88-vdW": 0.76, "RPBE": 0.54}, "top_above_the_free_molecule_eV": {"r²SCAN+rVV10": -2.83, "optB88-vdW": -2.21, "RPBE": 0.46, "signs": "differ, but only by RPBE's"}, "reaction_energy_eV": {"rev-vdW-DF2": -0.73, "r²SCAN+rVV10": -0.75, "optB88-vdW": -0.7, "RPBE": -0.92, "range": "0.22 eV, 28% of their mean size (0.05 eV without RPBE)", "signs": "agree"}, "rates": {"about": "By transition-state theory, at kT/h over the highest in free energy of the top and the two sides, with no tunnelling, diffusion or count of equivalent paths. Where two fragments meet, a constant is per site, and is to be multiplied by both coverages. The adsorbate's atoms vibrate harmonically on a rigid slab, with imaginary modes and those under 50 cm⁻¹ raised to that, which understates the entropy of what is loosely bound.", "°C": [200, 300, 400], "forward": {"rev-vdW-DF2_zero_point_change_to_the_top_eV": -0.09, "rev-vdW-DF2_prefactor_over_the_top_at_300_°C_per_s": "3.1e+13", "log10_rate_constant_per_s": {"rev-vdW-DF2": [5.9, 7.3, 8.3], "r²SCAN+rVV10": [4.6, 6.3, 7.4], "optB88-vdW": [6.3, 7.6, 8.6], "RPBE": [8.6, 9.5, 10.2], "range": [4.0, 3.2, 2.8], "range_without_RPBE": [1.7, 1.3, 1.2]}}, "backward": {"rev-vdW-DF2_zero_point_change_to_the_top_eV": -0.02, "rev-vdW-DF2_prefactor_over_the_top_at_300_°C_per_s": "2.8e+12", "log10_rate_constant_per_s": {"rev-vdW-DF2": [-3.6, -0.8, 1.2], "r²SCAN+rVV10": [-5.1, -2.1, 0.1], "optB88-vdW": [-2.9, -0.2, 1.7], "RPBE": [-2.9, -0.2, 1.7], "range": [2.2, 1.9, 1.6], "range_without_RPBE": [2.2, 1.9, 1.6]}}, "from_the_gas": {"about": "Of an ideal gas that is trapped at every collision, and then either leaves or takes this step, on 15 sites a nm².", "collisions_per_site_and_s_at_10_Pa": [5000.0, 4600.0, 4200.0], "log10_chance_per_collision": {"rev-vdW-DF2": [0.0, 0.0, 0.0], "r²SCAN+rVV10": [0.0, 0.0, 0.0], "optB88-vdW": [0.0, 0.0, 0.0], "RPBE": [-10.1, -9.4, -8.9], "range": [10.1, 9.4, 8.9], "range_without_RPBE": [0.0, 0.0, 0.0]}}}, "in_rev-vdW-DF2": {"apart": {"Rh(C2H4)2(acac)*": "Rh to 4 Rh; C to 1 Rh (×3); H to 1 Rh; O to 1 Rh (×2); C to 2 Rh", "Rh(C2H4)2*": "Rh to 4 Rh; C to 1 Rh (×2)", "acac*": "C to 1 Rh (×2); O to 1 Rh (×2); C to 2 Rh"}, "along_the_path": {"before": {"eV_against_the_top_on_the_structures_mesh": -0.68, "parting_Rh1–O19_Å": 2.35, "bonded": "Rh to 4 Rh; C to 1 Rh (×3); H to 1 Rh; O to 1 Rh (×2); C to 2 Rh"}, "top": {"eV_against_the_top_on_the_structures_mesh": 0.0, "parting_Rh1–O19_Å": 3.25, "bonded": "Rh to 2 Rh; C to 1 Rh (×3); H to 1 Rh; O to 1 Rh (×2); C to 2 Rh"}, "after": {"eV_against_the_top_on_the_structures_mesh": -1.32, "parting_Rh1–O19_Å": 4.68, "bonded": "Rh to 4 Rh; C to 1 Rh (×4); O to 1 Rh (×2); C to 2 Rh"}}, "at_the_top": {"bonds_to_the_slab_Å": {"Rh1–Rh(s)": [2.48, 2.65], "C8–Rh(s)": [2.27], "H10–Rh(s)": [1.91], "C18–Rh(s)": [2.15], "O19–Rh(s)": [2.03], "C20–Rh(s)": [2.34, 2.36], "C22–Rh(s)": [2.15], "O27–Rh(s)": [2.03]}, "own_bonds_Å": {"Rh1–C2": 2.18, "Rh1–C5": 2.18, "C2–C5": 1.4, "Rh1–C8": 2.13, "C8–H10": 1.19, "Rh1–C11": 2.17, "C8–C11": 1.42, "C14–C18": 1.51, "C18–O19": 1.32, "C18–C20": 1.47, "C20–C22": 1.47, "C22–C23": 1.51, "C22–O27": 1.33}, "bader_charge_e": -0.61, "bader_charges_e": {"Rh1": 0.29, "C2": -0.09, "C5": -0.11, "C8": -0.2, "C11": -0.09, "C14": 0.02, "C18": 0.6, "O19": -1.01, "C20": -0.14, "C22": 0.6, "C23": 0.02, "O27": -1.01}, "work_function_eV": {"clean": 5.37, "with_it": 4.64}, "d_band_centre_of_the_bonded_atoms_when_clean_eV": -1.69, "largest_move_of_a_slab_atom_Å": 0.15, "wavenumbers_cm-1": "64i 62 74 76 79 98 105 123 137 140 148 161 189 194 201 213 217 265 307 313 348 359 372 383 412 414 446 531 577 598 606 612 743 794 802 848 869 881 883 894 906 930 953 971 982 984 1043 1095 1113 1146 1172 1186 1220 1225 1245 1299 1334 1336 1353 1398 1400 1402 1411 1412 1442 1480 1917 2895 2897 2951 2953 2994 3020 3022 3028 3031 3035 3054 3086 3119 3122", "structure_Å": "Rh1 0.00 0.00 2.16; C2 -0.57 -1.01 4.01; H3 -0.02 -0.59 4.85; H4 -1.66 -0.95 4.07; C5 0.04 -1.93 3.16; H6 1.08 -2.23 3.30; H7 -0.57 -2.62 2.57; C8 0.72 1.99 2.36; H9 1.78 2.03 2.63; H10 0.45 2.88 1.61; C11 -0.27 1.79 3.36; H12 0.05 1.66 4.39; H13 -1.29 2.14 3.20; C14 -5.05 -2.04 2.96; H15 -6.14 -1.97 2.92; H16 -4.74 -3.05 2.63; H17 -4.72 -1.91 4.01; C18 -4.37 -0.99 2.10; O19 -3.06 -1.11 2.03; C20 -5.04 0.31 1.97; H21 -6.06 0.32 2.36; C22 -4.37 1.62 2.09; C23 -5.04 2.67 2.95; H24 -4.70 2.54 4.00; H25 -6.13 2.61 2.92; H26 -4.73 3.68 2.62; O27 -3.05 1.73 2.01; Rh(s) 0.37 -1.07 -0.04; Rh(s) 0.37 1.67 0.14; Rh(s) -5.08 -1.05 0.07; Rh(s) -2.32 -1.05 0.14; Rh(s) -5.09 1.70 0.07; Rh(s) -2.37 1.70 0.10"}}, "notes": ["Whatever has over nine atoms other than H is in a wider cell than the rest. Each energy is taken against its own cell's clean slab."], "run_times": ["a search for a fragment's poses with the learned potential PET-MAD (152 atoms): 3,160 s on 16 vCPUs (AMD EPYC).", "a search for a step's saddles with the learned potential PET-MAD (152 atoms): 3,463 s on 16 vCPUs (AMD EPYC).", "rev-vdW-DF2 search for a saddle and its ends in our DFT code, with the learned potential PET-MAD choosing the steps (152 atoms): 5,934 s on 16 vCPUs (Intel Xeon).", "rev-vdW-DF2 relaxation of a slab in our DFT code (125 atoms): 209 s on 16 vCPUs (Intel Xeon).", "a run of our DFT code that needed more memory, 2 runs (125 to 152 atoms): 339 to 912 s each on 16 vCPUs (Intel Xeon).", "rev-vdW-DF2 single point on a slab in our DFT code, with a search for lower electronic states, 2 runs (125 to 152 atoms): 655 to 1,073 s each on 32 vCPUs (AMD EPYC, Intel Xeon).", "r²SCAN+rVV10 single point on a slab in our DFT code, with a search for lower electronic states, 2 runs (125 to 152 atoms): 445 to 561 s each on 16 vCPUs (AMD EPYC, Intel Xeon).", "optB88-vdW single point on a slab in our DFT code, with a search for lower electronic states, 2 runs (125 to 152 atoms): 151 to 267 s each on 16 vCPUs (AMD EPYC).", "RPBE single point on a slab in our DFT code, with a search for lower electronic states, 2 runs (125 to 152 atoms): 157 to 285 s each on 16 vCPUs (AMD EPYC, Intel Xeon).", "rev-vdW-DF2 single point on a slab in our DFT code, with a search for lower electronic states (125 atoms): 210 s on 16 vCPUs (Intel Xeon).", "searches for saddles and their ends with a learned potential, and not DFT (152 atoms): 32 s on one shared H100.", "rev-vdW-DF2 force constants of an adsorbate by finite differences in our DFT code, 5 runs (152 atoms): 1,351 to 5,130 s each on 16 vCPUs (AMD EPYC, Intel Xeon)."]}